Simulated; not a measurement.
{"formula": "Sr2SnS4", "space_group": "Pnma", "property": "spin–orbit splittings at the band edges", "method": {"name": "r²SCAN with spin–orbit coupling", "program": "dft", "known_error": "In our tests on 11 semiconductors with no atom heavier than tellurium, r²SCAN's split-off energies were typically 5% under the measured ones (in Carrier and Wei, arXiv:cond-mat/0403409), while its gaps are usually too narrow, and its spin splittings have had only one test against measurement (Sakano et al., arXiv:1205.3005)."}, "notes": ["The bands, and so the gap, were made self-consistent with spin–orbit coupling, with no atom moved.", "The crystal has an inversion, which with time reversal keeps every level twofold, so no band's spins are split.", "The remaining notes are on the crystal's structure and ground state.", "The gap in r²SCAN+rVV10 is typically 20 to 30% too narrow, by our tests."], "caution": "Some of these results are doubtful; see the notes after them.", "values": {"r²SCAN_gap_without_the_coupling_eV": 2.93, "r²SCAN_gap_with_the_coupling_eV": 2.91, "valence_top_at": "Γ", "conduction_bottom_at": "Γ", "valence_spin_splitting_meV": 0, "valence_spin_splitting_coefficient_α_eV_Å": 0, "conduction_spin_splitting_meV": 0, "conduction_spin_splitting_coefficient_α_eV_Å": 0}, "structure": {"cell": {"a": 14.446, "b": 8.673, "c": 6.719}, "sites": [["Sr", "4a", 0, 0, 0], ["Sr", "4c", 0.2249, 0.25, 0.4839], ["Sn", "4c", 0.4049, 0.25, 0.9131], ["S", "4c", 0.058, 0.25, 0.7305], ["S", "4c", 0.4072, 0.25, 0.2661], ["S", "8d", 0.1702, 0.5337, 0.2571]], "relaxed_in": "r²SCAN+rVV10", "starting_structure": "a guess, made by putting other elements into another crystal's structure, and relaxing or resizing it with learned potentials"}, "ground_state": {"method": "r²SCAN+rVV10", "program": "dft", "energy_above_hull_meV_per_atom": 22, "magnetic_order": "none"}, "notes_on_the_results": {"notes": ["Without the coupling, the valence edge at Γ has three levels within 92 meV. With it, the second pair of levels there lies 44 meV lower than the first, and the third 137 meV lower. The closest fit to one threefold level has a split-off energy of 87 meV. That doesn't count as a value, since without the coupling another level lies only 48 meV beyond them, and may be among those pairs.", "Without the coupling, the conduction edge isn't a threefold level that lies clear of the other bands, so it gets no split-off energy."]}, "run_times": {"this_property": ["r²SCAN single point (28 atoms, 12 k-points): 18 s on 4 vCPUs (AMD EPYC).", "r²SCAN single point (28 atoms, 48 k-points): 12 s on 16 vCPUs (AMD EPYC).", "r²SCAN single point with band energies, 3 runs (28 atoms, 12 k-points): from 12 s (bands at 8 k-points) to 22 s (bands at 50 k-points) on 16 vCPUs (AMD EPYC), summing to 48 s.", "r²SCAN+SOC single point with band energies (28 atoms, 12 k-points, with a search for the band edges over many further k-points): 40 s on 16 vCPUs (AMD EPYC).", "Together these used 28 vCPU-minutes."]}}